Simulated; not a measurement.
{"formula": "La2ZrPt4Ge3", "space_group": "P-4m2", "property": "electric field gradients and quadrupole couplings", "method": {"name": "r²SCAN", "program": "dft", "known_error": "These runs use's own PAW data, which differ from the ground state's."}, "notes": ["The gradients are for atoms at rest. Vzz is the tensor's principal value of largest size. A coupling is the size of eQVzz/h, for the isotope's tabulated quadrupole moment Q (Stone, IAEA, INDC(NDS)-0833, 2021). A site's number counts its element's sites in the structure's order.", "Spin–orbit coupling is left out, which can move the gradients at and beside Pt. In our tests it moved some heavy elements' by next to nothing, and Bi's in Bi₂Se₃ by over half."], "caution": "Some of these results are doubtful; see the notes after them.", "structure": {"cell": {"a": 4.368, "c": 10.617}, "sites": [["La", "2g", 0, 0.5, 0.2651], ["Zr", "1a", 0, 0, 0], ["Pt", "1c", 0.5, 0.5, 0.5], ["Pt", "1d", 0, 0, 0.5], ["Pt", "2g", 0, 0.5, 0.8571], ["Ge", "1b", 0.5, 0.5, 0], ["Ge", "2g", 0, 0.5, 0.6254]], "relaxed_in": "r²SCAN", "starting_structure": "a calculated one from the Alexandria database"}, "values": {"sites": {"La": {"Vzz_1e21_V_per_m2": 7.33, "asymmetry": 0.22, "isotope": "139La", "quadrupole_coupling_size_MHz": 36.5, "highest_NQR_line_MHz": 7.79}, "Zr": {"Vzz_1e21_V_per_m2": 6.37, "asymmetry": 0.0, "isotope": "91Zr", "quadrupole_coupling_size_MHz": 27.1, "highest_NQR_line_MHz": 8.13}, "Pt1": {"Vzz_1e21_V_per_m2": 1.3, "asymmetry": 0.0, "Vzz_axis": "along c"}, "Pt2": {"Vzz_1e21_V_per_m2": 0.42, "asymmetry": 0.0, "Vzz_axis": "along c"}, "Pt3": {"Vzz_1e21_V_per_m2": 20.4, "asymmetry": 0.53, "Vzz_axis": "at right angles to c"}, "Ge1": {"Vzz_1e21_V_per_m2": 4.49, "asymmetry": 0.0, "isotope": "73Ge", "quadrupole_coupling_size_MHz": 21.3, "highest_NQR_line_MHz": 3.54}, "Ge2": {"Vzz_1e21_V_per_m2": -1.92, "asymmetry": 0.84, "isotope": "73Ge", "quadrupole_coupling_size_MHz": 9.08, "highest_NQR_line_MHz": 1.42}}}, "ground_state": {"method": "r²SCAN", "program": "dft", "energy_above_hull_meV_per_atom": 99, "magnetic_order": "none"}, "notes_on_the_results": {"notes": ["At Pt1, a coarser mesh of k-points changes the gradient by 6%.", "At Pt2, a coarser mesh of k-points changes the gradient by 6%.", "By Löwdin's projections in the DFT code, Pt1's d orbitals hold 9.00 electrons, and dxy + dx²−y² − (dxz + dyz)/2 − dz² is +0.03, with z along the axis of Vzz; Pt2's d orbitals hold 9.00 electrons, and dxy + dx²−y² − (dxz + dyz)/2 − dz² is 0.00, with z along the axis of Vzz; Pt3's d orbitals hold 8.90 electrons, and dxy + dx²−y² − (dxz + dyz)/2 − dz² is +0.05, with z along the axis of Vzz. These counts move charge from anions to cations, so they compare only between sites with like neighbours, and to about 0.03 electron. A positive imbalance makes Vzz more positive, but uneven p orbitals, which aren't counted, often outweigh it.", "The gradient at Pt1, Pt2 and Pt3 is what is left of large parts that cancel.", "At La, Zr, Ge1 and Ge2, a coarser mesh of k-points may change the gradient by up to a quarter, or by 0.04 × 10²¹ V/m² where it is small.", "We haven't compared a gradient at Pt1, Pt2 and Pt3 with measurement, so the known error doesn't cover it.", "Where the asymmetry is near 1, Vzz's sign and axis say little."]}, "run_times": {"this_property": ["r²SCAN single point with electric field gradients (10 atoms, 1,960 k-points): 2.1 min on 4 vCPUs (Intel Xeon).", "r²SCAN single point with electric field gradients on a coarser k-mesh as a check (10 atoms, 968 k-points): 2.5 min on 4 vCPUs (Intel Xeon).", "r²SCAN single point (10 atoms, 432 k-points): 42 s on 4 vCPUs (AMD EPYC).", "Together these used 21 vCPU-minutes."]}}